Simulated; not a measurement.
{"formula": "La3Nb2N6", "space_group": "I4/mmm", "property": "surface energy and work function", "of": {"face": "(0 0 1)", "termination": "N, with La at 0.37 Å beneath it as cut"}, "method": {"name": "r²SCAN on a slab", "program": "dft", "known_error": "In our r²SCAN tests, work functions were 0.2 eV too low on average and up to 0.7 (37 faces of 16 crystals), and five elements' mean surface energies within 21% of measurement; compounds' are untested."}, "notes": ["The surface stress is rough: in our test on one face of a metal, it went from 0.8 to 1.9 N/m with the mesh and the thickness.", "The cut breaks 24.1 La–La (4.04 Å) and 12.0 La–N (2.46 Å) bonds per nm², for the two new faces together.", "The slab is bare and stoichiometric. A learned potential (PET-OMat) chose its cut and starting positions, from which r²SCAN relaxed it. A reconstruction may have been missed, and no other thickness was tried."], "structure": {"cell": {"a": 4.077, "c": 20.146}, "sites": [["La", "2a", 0, 0, 0], ["La", "4e", 0, 0, 0.1798], ["Nb", "4e", 0, 0, 0.3982], ["N", "4e", 0, 0, 0.3019], ["N", "8g", 0, 0.5, 0.0853]], "relaxed_in": "r²SCAN", "starting_structure": "a measured one from the Crystallography Open Database", "slab": {"atoms": 44, "thickness_A": 20.1, "surface_cell": {"a": 4.08, "b": 8.15, "gamma": 90.0}}}, "values": {"surface_energy_J_per_m2": 1.08, "work_function_eV": 2.0, "tensile_surface_stress_averaged_over_directions_N_per_m": 1.3, "outer_atoms_move_out_from_slab_middle_A": {"N": -0.02}}, "ground_state": {"method": "r²SCAN", "program": "dft", "energy_above_hull_meV_per_atom": 0, "magnetic_order": "none"}, "notes_on_the_results": {"notes": ["Relaxing doubles the face's cell."]}, "run_times": {"this_property": ["The learned potential PET-OMat, first guess at the structure, which DFT may not use (11 atoms): 8 s on 4 vCPUs (Intel Xeon).", "The learned potential PET-OMat, screening and relaxations of candidate slabs, 3 runs (at most 112 atoms): from 44 s (1 face) to 4.2 min (13 faces) on 16 vCPUs (AMD EPYC), summing to 6.0 min.", "r²SCAN relaxation in a fixed cell, 3 runs (cell with vacuum): from 60 s (33 atoms, 36 k-points, 7 steps) to 1.7 min (33 atoms, 36 k-points, 10 steps) on 16 vCPUs (AMD EPYC), summing to 3.7 min.", "r²SCAN single point, 6 runs: from 48 s (11 atoms, 1,428 k-points) to 78 s (33 atoms, 84 k-points, cell with vacuum) on 16 vCPUs (AMD EPYC), summing to 6.2 min.", "Together these used 4.3 vCPU-hours.", "These runs were for 3 cuts of its faces together."]}}